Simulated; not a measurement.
{"formula": "Fr5Rb3H8", "space_group": "R-3m", "property": "spin–orbit splittings at the band edges", "method": {"name": "r²SCAN with spin–orbit coupling", "program": "dft", "known_error": "In our tests on 11 semiconductors with no atom heavier than tellurium, r²SCAN's split-off energies were typically 5% under the measured ones (in Carrier and Wei, arXiv:cond-mat/0403409), while its gaps are usually too narrow, and its spin splittings have had only one test against measurement (Sakano et al., arXiv:1205.3005)."}, "notes": ["The bands, and so the gap, were made self-consistent with spin–orbit coupling, with no atom moved.", "The crystal has an inversion, which with time reversal keeps every level twofold, so no band's spins are split.", "The remaining notes are on the crystal's structure and ground state.", "Nearly all the compounds of Fr from which the hull is built are copies of like elements' compounds, so a missing competing phase is likelier than usual.", "The gap in r²SCAN+rVV10 is typically 20 to 30% too narrow, by our tests."], "caution": "Some of these results are doubtful; see the notes after them.", "values": {"r²SCAN_gap_without_the_coupling_eV": 2.31, "r²SCAN_gap_with_the_coupling_eV": 2.24, "valence_top_at": "Γ", "conduction_bottom_at": "Γ", "valence_spin_splitting_meV": 0, "valence_spin_splitting_coefficient_α_eV_Å": 0, "conduction_spin_splitting_meV": 0, "conduction_spin_splitting_coefficient_α_eV_Å": 0}, "structure": {"cell": {"a": 8.808, "c": 21.712}, "sites": [["Fr", "3a", 0, 0, 0], ["Fr", "3b", 0, 0, 0.5], ["Fr", "9d", 0.5, 0, 0.5], ["Rb", "9e", 0.5, 0, 0], ["H", "6c", 0, 0, 0.2569], ["H", "18h", 0.1618, 0.8382, 0.5881]], "relaxed_in": "r²SCAN+rVV10", "starting_structure": "a guess, made by putting other elements into another crystal's structure, with its cell estimated from like compounds, by learned potentials and a fit to DFT's volumes"}, "ground_state": {"method": "r²SCAN+rVV10", "program": "dft", "energy_above_hull_meV_per_atom": 10, "magnetic_order": "none"}, "notes_on_the_results": {"notes": ["Without the coupling, the valence edge at Γ has three levels within 1.5 meV. With it, the second pair of levels there lies 5.3 meV lower than the first, and the third 182 meV lower. The closest fit to one threefold level has a split-off energy of 180 meV. That doesn't count as a value, since without the coupling another level lies only 217 meV beyond them, and may be among those pairs.", "Without the coupling, the conduction edge isn't a threefold level that lies clear of the other bands, so it gets no split-off energy."]}, "run_times": {"this_property": ["r²SCAN single point, 2 runs (16 atoms): 6 s (3×3×3 k-mesh) and 11 s (108 k-points) on 4 vCPUs (AMD EPYC).", "r²SCAN single point with band energies (16 atoms, 3×3×3 k-mesh, bands at 35 k-points): 16 s on 16 vCPUs (Intel Xeon).", "r²SCAN single point with band energies (16 atoms, 3×3×3 k-mesh, bands at 3 k-points): 7 s on 4 vCPUs (AMD EPYC).", "r²SCAN+SOC single point with band energies (16 atoms, 3×3×3 k-mesh, with a search for the band edges over many further k-points): 3.2 min on 16 vCPUs (Intel Xeon).", "Together these used 57 vCPU-minutes."]}}